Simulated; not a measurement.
{"formula": "GeAs4Se8", "space_group": "F-43m", "property": "large polarons", "method": {"name": "r²SCAN+rVV10, by Fröhlich's model and Feynman's solution of it, from the band masses, the Born charges and the vibrations at Γ, with the response to a field in r²SCAN", "program": "dft", "known_error": "In our tests on six simple semiconductors and halides, the electrons' coupling lay within 20% of the value that follows from measurements in five (listed by Devreese, arXiv:cond-mat/0004497) and was half of it in CuCl (whose measured phonon we took from memory), and holes, edges of d or f bands and compounds of Pb, Bi or Po weren't tested."}, "notes": ["Spin–orbit coupling is left out. Where the edge is made of the p, d or f levels of As or Se, it can change a mass severalfold, and the other values change with the mass.", "Masses are in electron masses, at the polar phonons' energy from each band edge, and α is the Fröhlich coupling. The model leaves out short-range forces, which can trap a carrier whatever its α."], "caution": "Some of these results are doubtful; see the notes after them.", "structure": {"cell": {"a": 10.975}, "sites": [["Ge", "4a", 0, 0, 0], ["As", "16e", 0.3858, 0.3858, 0.3858], ["Se", "16e", 0.1243, 0.1243, 0.1243], ["Se", "16e", 0.6191, 0.6191, 0.6191]], "relaxed_in": "r²SCAN+rVV10", "starting_structure": "a calculated one from the Open Quantum Materials Database"}, "values": {"electron_frohlich_coupling": 0.441, "electron_polaron_binding_meV": 9.2, "electron_polaron_mass_m_e": 0.2, "hole_frohlich_coupling": 0.805, "hole_polaron_binding_meV": 17, "hole_polaron_mass_m_e": 0.68, "mean_longitudinal_polar_phonon_meV": 21}, "ground_state": {"method": "r²SCAN+rVV10", "program": "dft", "energy_above_hull_meV_per_atom": 47, "magnetic_order": "none"}, "notes_on_the_results": {"notes": ["ε∞ is 13.83 and ε₀ is 29.5, and 1/ε∞ − 1/ε₀, as a mean over directions, is 0.0384. The longitudinal polar modes that screen most lie between 11 and 34 meV.", "Electrons, at L: the conductivity mass is 0.19, and α uses ⟨√m⟩² = 0.19. Summed over the polar modes, α is 0.44, and with a mean phonon of 21 meV the length √(ħ/2mω) is 30.8 Å. The polaron is bound by 9.2 meV, and its mass is 0.20. Another valley at Γ, 0.10 eV further from the gap, is left out.", "Holes, at X: the conductivity mass is 0.57, and α uses ⟨√m⟩² = 0.65, over 2 bands. Summed over the polar modes, α is 0.80, and with a mean phonon of 21 meV the length √(ħ/2mω) is 16.9 Å. The polaron is bound by 16.9 meV, and its mass is 0.68. With the band's anisotropy, the coupling is taken to add to the polaron's mass as α = 1.01 would in a round band. By direction and band, the masses run from about 0.27 to 2.6 or more, so one mass stands for them only roughly.", "With so narrow a calculated gap, ε∞ and a light band's mass can be far off, and the polarons' values with them.", "The remaining notes are on the crystal's structure and ground state.", "At its size, the gap in r²SCAN+rVV10 is typically 20 to 40% too narrow, by our tests, and can be under half the real one."]}, "run_times": {"this_property": ["r²SCAN+rVV10 finite-difference Γ-point phonons with their ground state (13 atoms, 4×4×4 k-mesh): 44 s on 16 vCPUs (AMD EPYC).", "r²SCAN DFPT permittivity and Born charges with their ground state (13 atoms, 4×4×4 k-mesh, 6×6×6 k-mesh for the density and further k-points of its own for the field's response): 45 s on 16 vCPUs (AMD EPYC).", "r²SCAN+rVV10 single point with band energies, 2 runs (13 atoms, 4×4×4 k-mesh): 12 s (bands at 35 k-points) and 13 s (bands at 56 k-points) on 16 vCPUs (AMD EPYC).", "r²SCAN+rVV10 single point with band energies, 3 runs (13 atoms, 4×4×4 k-mesh, bands at 2 k-points): 9 s each on 4 vCPUs (AMD EPYC), summing to 27 s.", "Together these used 32 vCPU-minutes."]}}